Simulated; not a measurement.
{"property": "energy of a planar fault", "host": "GaP", "host_structure": "wurtzite", "fault": "inversion domain boundary of Holt's type on (1 0 -1 0)", "series": ["The inversion domain boundary of Holt's type on (1 0 -1 0) in wurtzite crystals", "Planar faults in wurtzite GaP"], "definition": "The energy is the excess over the perfect crystal, for each unit of the fault's area. The two elements change places across the boundary, so that as built like atoms bond, as many of each. As it relaxed, its two sides moved 0.3 Å sideways from the ideal structure's.", "method": "r²SCAN, with plane waves and PAW, in a periodic cell of 72 atoms with no vacuum, and two boundaries in its 60 Å. The learned potential PET-MAD relaxed 4 shaken starts, and 4 in cells doubled in the plane. r²SCAN relaxed the ideal structure, the potential's lowest and a shake of the best, with the atoms and the cell's third vector free. No atom was added or removed. The plane waves faded out smoothly about a cutoff of 360 eV, with Gaussian smearing of 0.01 eV, and energies are taken to zero width. It was relaxed on 7×4×1 k-points, and its energy is on 12×7×1. The DFT code's search for lower electronic states ran on each final structure, and included magnetic ones. HSE06, PBEsol and LDA repeated it as single points on r²SCAN's structures, at 300, 300 and 300 eV. The structures were scaled by 0.997 for PBEsol and 0.989 for LDA, which brings the pure host to that functional's own volume. HSE06 took the coarser mesh, and its energies add r²SCAN's change from that to the finer one. TASK gave band edges alone. There is no spin–orbit coupling, and no vibration or temperature. Neighbours are listed out to 2.88 Å, or to 1.22 times the nearest one's distance if that is more.", "known_errors": "Boundaries of this sort haven't been checked against measurements. Cells half as long again moved 14 faults' energies by 1.2 mJ/m² (0.5%) on average, and at most by 9 (2.5%). A search with about three times the starts changed none of 19 boundaries drawn at random.", "fault_energy_mJ_per_m2": {"r2SCAN": 547, "HSE06": 555, "PBEsol": 473, "LDA": 472}, "agreement": "The methods agree on the sign. They span 83, or 16% of their mean size.", "band_edges": {"about": "These are one-electron levels of the repeated cell, with no exciton. Each shift is from the perfect crystal's edge, aligned by the atoms' potentials midway between faults, and a narrowing over the gap means that the bands overlap. r²SCAN looked for the edges at the crystal's valleys and along lines of the plane's zone, and the other functionals took its best k-points, which are in the cell's first two reciprocal vectors. A share is a level's within 4 Å of a fault's middle, where 22% of the atoms lie. A level that the fault binds weakly or repels depends on the faults' spacing. A shift away from the gap comes from the repetition, and a lone fault has none. Against 12 measured falls of an exciton's energy at stacking faults, HSE06's narrowing had a median error of 23% (0.03 eV). It was within 15% for six of seven faults in 4H-SiC and 78% too large for the (4,1) fault, and 31 to 52% too small in GaN, ZnO and GaAs. Other boundaries' levels weren't checked. Cells half as long again moved five narrowings by 0.02 eV (14%) on average, and more than doubled 3C-SiC's, which is polar.", "HSE06": {"perfect_gap_eV": 2.176, "narrowing_eV": 0.424, "last_filled_level": {"shift_eV": 0.285, "share_near_a_fault": 0.48, "k_in_the_plane": [0.0, 0.0]}, "first_empty_level": {"shift_eV": -0.139, "share_near_a_fault": 0.6, "k_in_the_plane": [0.0, 0.333]}}, "r2SCAN": {"perfect_gap_eV": 1.741, "narrowing_eV": 0.391, "last_filled_level": {"shift_eV": 0.264, "share_near_a_fault": 0.47, "k_in_the_plane": [0.0, 0.0]}, "first_empty_level": {"shift_eV": -0.127, "share_near_a_fault": 0.59, "k_in_the_plane": [0.0, 0.333]}}, "TASK": {"perfect_gap_eV": 2.324, "narrowing_eV": 0.455, "last_filled_level": {"shift_eV": 0.34, "share_near_a_fault": 0.52, "k_in_the_plane": [0.0, 0.0]}, "first_empty_level": {"shift_eV": -0.115, "share_near_a_fault": 0.59, "k_in_the_plane": [0.0, 0.333]}}, "agreement_on_the_narrowing": "The methods agree on the sign. They span 0.064, or 15% of their mean size."}, "at_the_fault_r2SCAN": {"energy_for_each_cell_of_the_plane_meV": 831.4, "area_of_that_cell_ang2": 24.35, "on_the_coarser_mesh_mJ_per_m2": 547, "expansion_along_the_normal_ang": 0.038, "nearest_inequivalent_atoms": [{"element": "Ga", "height_ang": -4.49, "neighbours_ang": "1 P at 2.330, 2 P at 2.353, 1 P at 2.375", "bader_charge_e": 0.93}, {"element": "P", "height_ang": -4.4, "neighbours_ang": "2 Ga at 2.370, 2 Ga at 2.375", "bader_charge_e": -0.93}, {"element": "P", "height_ang": -2.29, "neighbours_ang": "1 Ga at 2.330, 1 Ga at 2.354, 2 Ga at 2.360", "bader_charge_e": -0.93}, {"element": "Ga", "height_ang": -2.18, "neighbours_ang": "1 P at 2.354, 1 P at 2.375, 2 P at 2.388", "bader_charge_e": 0.92}, {"element": "Ga", "height_ang": -1.11, "neighbours_ang": "2 P at 2.360, 1 Ga at 2.402, 1 P at 2.410", "bader_charge_e": 0.64}, {"element": "P", "height_ang": -1.07, "neighbours_ang": "1 P at 2.219, 2 Ga at 2.388, 1 Ga at 2.410", "bader_charge_e": -0.63}]}, "starts_on_the_coarser_mesh_r2SCAN": [{"start": "the ideal structure", "atoms": 72, "energy_mJ_per_m2": 547, "sideways_move_from_the_ideal_ang": 0.27, "ended": "as the one given"}, {"start": "the potential's lowest", "atoms": 72, "energy_mJ_per_m2": 547, "sideways_move_from_the_ideal_ang": 0.26}, {"start": "a shake of the best", "atoms": 72, "energy_mJ_per_m2": 547, "sideways_move_from_the_ideal_ang": 0.26}], "perfect_crystal_r2SCAN": {"space_group": "P6_3mc (186)", "unstrained_cell_to_which_the_indices_refer": {"a_ang": 3.842, "b_ang": 3.842, "c_ang": 6.338, "alpha": 90.0, "beta": 90.0, "gamma": 120.0}, "bulk_modulus_at_fixed_shape_and_sites_GPa": 88, "unstrained_gap_eV": 1.74, "atoms": [{"element": "Ga", "neighbours_ang": "3 P at 2.358, 1 P at 2.369", "bader_charge_e": 0.93}, {"element": "P", "neighbours_ang": "3 Ga at 2.358, 1 Ga at 2.369", "bader_charge_e": -0.93}]}, "structure_r2SCAN": {"space_group": "Pnnm (58)", "cell_ang": [[3.842, 0.0, 0.0], [0.0, 6.338, 0.0], [0.0, 0.0, 59.974]], "atoms_ang": ["Ga 0.000 6.194 1.081", "P 0.000 3.825 1.057", "Ga 1.921 3.025 2.164", "P 1.921 0.656 2.194", "Ga 1.921 6.193 4.417", "P 1.921 3.824 4.378", "Ga 0.000 3.025 5.482", "P 0.000 0.655 5.536", "Ga 0.000 6.187 7.763", "P 0.000 3.821 7.690", "Ga 1.921 3.030 8.796", "P 1.921 0.657 8.892", "Ga 1.921 6.150 11.112", "P 1.921 3.799 10.995", "Ga 0.000 3.105 12.177", "P 0.000 0.696 12.223", "P 0.000 6.421 14.356", "Ga 0.000 4.012 14.401", "P 1.921 3.319 15.583", "Ga 1.921 0.967 15.466", "P 1.921 6.461 17.686", "Ga 1.921 4.088 17.783", "P 0.000 3.296 18.888", "Ga 0.000 0.930 18.816", "P 0.000 6.462 21.042", "Ga 0.000 4.092 21.096", "P 1.921 3.293 22.200", "Ga 1.921 0.924 22.161", "P 1.921 6.462 24.384", "Ga 1.921 4.093 24.414", "P 0.000 3.292 25.521", "Ga 0.000 0.923 25.498", "P 0.000 6.461 27.717", "Ga 0.000 4.092 27.738", "P 1.921 3.292 28.848", "Ga 1.921 0.923 28.827", "P 1.921 6.461 31.044", "Ga 1.921 4.092 31.068", "P 0.000 3.293 32.181", "Ga 0.000 0.924 32.151", "P 0.000 6.462 34.365", "Ga 0.000 4.093 34.404", "P 1.921 3.293 35.523", "Ga 1.921 0.923 35.469", "P 1.921 6.465 37.678", "Ga 1.921 4.099 37.750", "P 0.000 3.292 38.879", "Ga 0.000 0.919 38.783", "P 0.000 6.488 40.982", "Ga 0.000 4.136 41.099", "P 1.921 3.253 42.210", "Ga 1.921 0.843 42.164", "Ga 1.921 6.274 44.389", "P 1.921 3.865 44.343", "Ga 0.000 2.981 45.453", "P 0.000 0.630 45.570", "Ga 0.000 6.198 47.770", "P 0.000 3.826 47.673", "Ga 1.921 3.019 48.803", "P 1.921 0.652 48.875", "Ga 1.921 6.194 51.083", "P 1.921 3.824 51.030", "Ga 0.000 3.024 52.148", "P 0.000 0.655 52.187", "Ga 0.000 6.194 54.401", "P 0.000 3.825 54.371", "Ga 1.921 3.025 55.485", "P 1.921 0.656 55.508", "Ga 1.921 6.194 57.725", "P 1.921 3.825 57.705", "Ga 0.000 3.025 58.814", "P 0.000 0.656 58.835"]}, "run_times": ["r²SCAN relaxation of the perfect crystal, in the DFT code (4 atoms): 10 s on 8 vCPUs (AMD EPYC).", "a search of a boundary's structures on the learned potential PET-MAD (72 atoms): 39 s on 16 vCPUs (AMD EPYC).", "r²SCAN relaxation of a fault, with single points of it and of the perfect crystal, in the DFT code (72 atoms): 2,159 s on 16 vCPUs (Intel Xeon).", "HSE06 single points on r²SCAN's structures, in the DFT code (72 atoms): 1,024 s on 32 vCPUs (AMD EPYC 9755).", "PBEsol search for the perfect crystal's volume, in the DFT code (4 atoms): 21 s on 8 vCPUs (Intel Xeon).", "PBEsol single points on r²SCAN's structures, in the DFT code, 2 runs (72 atoms): 43 to 141 s each on 16 vCPUs (AMD EPYC).", "LDA search for the perfect crystal's volume, in the DFT code (4 atoms): 18 s on 8 vCPUs (Intel Xeon).", "LDA single points on r²SCAN's structures, in the DFT code, 2 runs (72 atoms): 69 to 126 s each on 16 vCPUs (AMD EPYC 9755).", "TASK single points on r²SCAN's structures, in the DFT code, 2 runs (72 atoms): 370 to 414 s each on 16 vCPUs (Intel Xeon)."]}